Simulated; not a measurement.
{"formula": "RbTlCuBr6", "space_group": "P1", "property": "relaxed structure and formation energy", "method": {"name": "r²SCAN+rVV10", "program": "dft"}, "notes": ["A learned potential took the relaxation's first steps, and DFT finished it. No distortion of lower symmetry was looked for, except any that an order of spins or orbitals brings, so the crystal may be unstable against one.", "The values with spin–orbit coupling rest on a further run, with no atom moved and the spins started along c. All the others leave it out.", "The hull is built from a list of measured and predicted phases of these elements, in the same method. Most of those were relaxed by a learned potential and then loosely by DFT, which in a few left the potential's cell as it was.", "In our tests the cohesive energies of 22 transition metals missed by 0.4 eV per atom on average, and a compound carries its elements' errors in proportion.", "Without spin–orbit coupling, which lowers free atoms of Tl, Pb, Bi and Po, the cohesive energy is too high.", "A label such as Br1 counts that element's sites, in the structure's order.", "The formation energy is relative to bcc Rb, hcp Tl, fcc Cu and solid Br₂.", "Our list of phases has no other structure of this formula, so none was compared.", "r²SCAN binds monovalent Cu in halides too weakly against divalent Cu and the metal, by 0.3 to 0.5 eV for each Cu atom in our tests against measurement. So it makes the real CuCl, CuBr and CuI unstable, and halides with less Cu too stable.", "Its gap is called direct or indirect in the zone of the magnetic cell, which is twice as large as the crystal's primitive cell and folds its bands.", "Without a U, the gap in r²SCAN+rVV10 of a compound with moments on an open d shell can be several times too narrow.", "r²SCAN+rVV10 can choose the wrong magnetic order, or give one to a crystal that really has none."], "values": {"formation_energy_eV_per_atom": -0.818, "energy_above_hull_meV_per_atom": 46, "cohesive_energy_eV_per_atom": 2.62, "band_gap_eV": 0.86, "gap_is_direct": false, "least_direct_gap_eV": 0.94, "density_g_per_cm3": 4.66, "volume_Å3_per_atom": 32.95, "magnetic_order": "antiferromagnetic", "kind_of_order_is_decided_in_this_method": true, "net_moment_μB_per_formula_unit": 0.0, "formation_energy_with_spin_orbit_eV_per_atom": -0.809, "band_gap_with_spin_orbit_eV": 0.84, "dimensions_of_bonding": 3, "is_polar": true, "nearest_neighbours_Å": {"Cu–Br": 2.44, "Tl–Br": 2.62, "Rb–Br": 3.34}, "neighbours": {"Rb": "8 Br at 3.34 to 4.00 Å [1 more Br at 4.57 Å]", "Tl": "6 Br at 2.62 to 2.85 Å [TlBr₆ octahedron, angles 77 to 108°]", "Cu": "5 Br (3 at 2.44, 1 at 2.46 and 1 at 2.67 Å) [CuBr₅ trigonal bipyramid]", "Br1, Br2, Br3 and Br5": "1 Cu at 2.44 to 2.46 Å, 1 Tl at 2.78 to 2.85 Å (Cu–Br–Tl 95 to 119°) and 1 Rb at 3.34 to 3.40 Å", "Br4": "1 Tl at 2.62 Å and 2 Rb at 3.60 and 3.78 Å", "Br6": "1 Cu at 2.67 Å, 1 Tl at 2.72 Å (Cu–Br–Tl 94°) and 2 Rb at 3.54 and 4.00 Å"}, "shortest_distances_of_other_pairs_Å": {"Tl–Cu": 3.91}, "lowest_mixture_of_other_formulas": [{"formula": "Rb3Tl2Br9", "space_group": "P2_1/c", "share_of_atoms": 0.518, "formation_energy_eV_per_atom": -1.229, "structure_is_by_analogy": true}, {"formula": "CuBr2", "space_group": "C2/m", "share_of_atoms": 0.333, "formation_energy_eV_per_atom": -0.422, "structure_is_from": "the Materials Project"}, {"formula": "TlBr3", "space_group": "C2/m", "share_of_atoms": 0.148, "formation_energy_eV_per_atom": -0.577, "structure_is_by_analogy": true}], "energy_above_that_mixture_meV_per_atom": 46}, "structure": {"cell": {"a": 6.719, "b": 6.748, "c": 7.083, "alpha": 94.91, "beta": 98.37, "gamma": 109.41}, "sites": [["Rb", "1a", 0, 0, 0], ["Tl", "1a", 0.6004, 0.3671, 0.4954], ["Cu", "1a", 0.2188, 0.6864, 0.5614], ["Br", "1a", 0.2722, 0.4694, 0.2897], ["Br", "1a", 0.3429, 0.0621, 0.6931], ["Br", "1a", 0.5179, 0.6443, 0.7731], ["Br", "1a", 0.5715, 0.0718, 0.2171], ["Br", "1a", 0.8999, 0.716, 0.37], ["Br", "1a", 0.9604, 0.4276, 0.7589]], "relaxed_in": "r²SCAN+rVV10", "before_relaxation": {"source": "a calculated one from the Alexandria database", "space_group": "P1", "cell": {"a": 6.831, "b": 7.031, "c": 7.6, "alpha": 92.02, "beta": 98.43, "gamma": 111.71}, "sites": [["Rb", "1a", 0, 0, 0], ["Tl", "1a", 0.6042, 0.3409, 0.4906], ["Cu", "1a", 0.2382, 0.6651, 0.5437], ["Br", "1a", 0.2819, 0.4494, 0.2991], ["Br", "1a", 0.3482, 0.0183, 0.6876], ["Br", "1a", 0.5337, 0.6178, 0.7407], ["Br", "1a", 0.5632, 0.0699, 0.2204], ["Br", "1a", 0.9234, 0.689, 0.357], ["Br", "1a", 0.9631, 0.3934, 0.7311]]}}, "notes_on_the_results": {"notes": ["Through its 6 Br, Tl shares edges with 2 Cu, and a corner with 1 Cu. Through its 5 Br, Cu shares edges with 2 Tl, and a corner with 1 Tl. That count leaves out Rb."], "on_the_method": {"known_error": "On compounds with a large volume per atom in our tests, it missed measured formation enthalpies by 0.06 eV per atom and volumes by 1.7% on average. Its competing phases and elements may have used any of our builds. Put on one zero, their energies agreed within 0.13 meV per atom in nine of ten, but about one magnetic run in fifty ended in another state."}}, "run_times": {"relaxation_and_ground_state": ["The learned potential PET-MAD, first guess at the structure, which DFT may not use (9 atoms): 10 s on 4 vCPUs (AMD EPYC).", "r²SCAN+rVV10 single point, 22 runs (spin-polarised): from 8 s (18 atoms, 32 k-points, light settings) to 69 s (18 atoms, 72 k-points) on 16 vCPUs, summing to 7.1 min.", "r²SCAN+rVV10 single point (9 atoms, 48 k-points, light settings): 26 s on 4 vCPUs (Intel Xeon).", "r²SCAN+rVV10 relaxation, 2 runs (9 atoms, 64 k-points, spin-polarised): 19 s (2 steps) and 84 s (11 steps) on 16 vCPUs (Intel Xeon).", "r²SCAN+rVV10 single point with band energies, 3 runs (18 atoms, spin-polarised): from 39 s (24 k-points, bands at 11 k-points) to 2.9 min (72 k-points, bands at 144 k-points) on 16 vCPUs (Intel Xeon), summing to 4.8 min.", "r²SCAN+rVV10+SOC single point with band energies (18 atoms, 24 k-points, bands at 11 k-points): 76 s on 16 vCPUs (Intel Xeon).", "Together these used 4.0 vCPU-hours."]}}